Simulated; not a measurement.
{"subject": "Si₃Ge with Pb on 6.25% of the Ge sites (7.5×10²⁰ cm⁻³)", "series": ["Dopants on 6.25% of the Ge sites of Si₃Ge (7.5×10²⁰ cm⁻³)", "Pb on Ge in Si₃Ge"], "host": {"name": "Si₃Ge", "space_group": "P-4m2", "conventional_vectors_ang": {"a": [0.0, -3.886, 0.0], "b": [3.886, 0.0, 0.0], "c": [0.0, 0.0, 5.493]}, "about": "Its lattice was relaxed beforehand in our DFT code, with r²SCAN. It's an ordered model of an alloy whose real crystals are usually disordered.", "conduction_edge_at": "M", "valence_edge_at": "Γ"}, "cell": {"about": "One neutral dopant in a periodic cell with the undoped lattice, so the dopants form an ordered array, all of them substitutional, with no pairs, clusters or compensating defects. It doesn't show whether so much can be dissolved, or how much of it would be active in a real sample. In particular, one neutral dopant can't form a negative DX centre by taking another's electron.", "formula": "Ge15Si48Pb", "nearest_dopants_apart_ang": 11.0, "vectors_ang": [[0.0, 0.0, -10.985], [7.771, 7.771, 5.493], [7.771, -7.771, -5.493]]}, "structure": {"method": "r²SCAN in VASP 6.6.1 (our patched build), on a k-mesh of 3×3×3, through Γ, with our own optimiser. PBEsol first relaxed 6 starts with no symmetry in a cell of 64 atoms: the dopant on its site, with its neighbours moved out or in, with a bond broken in either of two ways, and shaken. r²SCAN then relaxed the lowest few there, each with the symmetry that it nearly had, and the best once more with no symmetry and a bond stretched. A form with less symmetry is taken only if it's lower by about 0.03 eV. In r²SCAN, a dopant whose valence differs from the replaced atom's began with a moment, and unless one is given lost it, or was lower without it. A hybrid's own relaxation, which wasn't run, might trap a carrier that this leaves free.", "site": "Ge site, beside 4 Si", "point_group": "-42m", "keeps_the_site's_symmetry": true, "dopant's_move_ang": 0.0, "bonds_ang": ["Si 2.575", "Si 2.575", "Si 2.575", "Si 2.575"], "the_replaced_atom's_bonds_ang": ["Si 2.396", "Si 2.396", "Si 2.396", "Si 2.396"], "atoms_near_the_dopant_ang": ["Pb 0.000 0.000 0.000", "Si 0.000 2.085 1.511", "Si 2.085 0.000 -1.511", "Si -2.085 0.000 -1.511", "Si 0.000 -2.085 1.511", "Ge 3.922 0.000 0.002", "Ge -3.922 0.000 0.002", "Ge 0.000 3.922 -0.002", "Ge 0.000 -3.922 -0.002", "Si -1.960 -1.965 2.787", "Si 1.960 -1.965 2.787", "Si 1.960 1.965 2.787", "Si -1.960 1.965 2.787", "Si -1.965 -1.960 -2.787", "Si 1.965 -1.960 -2.787", "Si 1.965 1.960 -2.787", "Si -1.965 1.960 -2.787"]}, "lattice_strain": {"method": "r²SCAN in VASP 6.6.1 (our patched build): the doped cell's stress, less the undoped cell's and corrected for the plane waves' cutoff and the forces left on its atoms, over the host's stiffness. This is the strain that would free the cell, to first order, averaged over the dopant's orientations. It includes the free carriers' own effect. The bands below are at the undoped lattice, and the gap's further change is the undoped host's under this strain, in r²SCAN.", "known_error": "Against measured lattices, for 17 dopants in Si, Ge, diamond, GaAs, GaSb and two oxides, the median error in the strain over the dopants' density was 0.25 Å³, or 9%, with every sign right, which passed our check. In those oxides, Nb's in SrTiO₃ was 1% too large, and Sn's in In₂O₃ 37% too small. It has no layered host.", "mean_linear_strain_percent": 0.323, "by_axis_percent": {"across c": 0.317, "along c": 0.334}, "linear_strain_over_the_dopants'_density_ang3": 4.28, "gap's_further_change_eV": 0.018}, "bands": {"method": "Each method is a self-consistent run in VASP 6.6.1 (our patched build) on the structure above, with a Gaussian smearing of 0.08 eV and no spin–orbit coupling. Our own script unfolds its orbitals by projecting them on the host's Bloch states. A doped cell's band edge is where most of the weight of the host's edge state has gone, so the dopant's own states may lie in the gap beyond it. Where the dopant splits degenerate states, an edge or valley is the mean of those that fold onto one k-point of the cell. Changes are from the same cell with no dopant, and an edge's own shift is against the mean potential at the cores of the host's atoms beyond the dopant's neighbours. A share on an atom is that of the weight within all the atoms' spheres. Carriers count as free where over half of their orbital (or 35%, if that gives a whole number of them) lies on the host's few states nearest the edge, or nearly all on its nearest dozen, and the edge itself holds some. Two filled orbitals that share one such state evenly count as one. The plane waves reach 330 eV, with the PAW files Ge_GW, Pb_d_GW and Si_GW. HSE06 takes Pb_d for the dopant. The array folds host states near the conduction edge onto each other, and the dopant's self-consistent potential mixes them. The scattering potential is the root-mean-square matrix element between those that first become nearly level, about 0.21 eV from the edge and 0.57 Å⁻¹ apart, times the cell's volume. Where a second band is nearly level at the same wavevector, the mean includes the element with it too, which may be zero by symmetry. In the Born approximation the rate of scattering between them goes as its square. It isn't a mobility, and says nothing of scattering between other states. It's left out where the dopant mixes them strongly with further levels.", "known_error": "For 11 isovalent dopants in tetrahedral hosts and In₂O₃, HSE06's change of gap, with the lattice free, always had the measured sign, and a median error of 0.02 eV, or 18% (15 to 34% in the meta-GGAs). It missed our check on the differences between one host's dopants. In our tests on F in ZnO and Al in Si, a cutoff of 620 eV with finer grids moved the meta-GGAs' change of gap, Fermi level and mass by at most 1%. For Al in 54 atoms of Si, a finer k-mesh moved HSE06's by 3%, 1% and under 1%. The array's shape matters. For 147 dopants in two shapes of cell, scaled to one concentration, r²SCAN's change of gap differed by a median of 0.012 eV (28% of it), and for one in ten by over 0.04 eV, or more than its own size.", "HSE06, a screened hybrid": {"k_mesh": "2×2×2, shifted off Γ", "spin": "It was run without spin.", "outcome": "It gives no free carriers.", "undoped_gap_eV": 0.908, "gap_change_eV": -0.101, "conduction_edge": {"shift_eV": -0.051, "weight_kept_percent": 97, "on_the_dopant_percent": 4.5}, "valence_edge": {"shift_eV": 0.05, "weight_kept_percent": 97, "on_the_dopant_percent": 3.8}, "gap_between_the_cell's_filled_and_empty_bands_at_the_k_points_run_eV": 0.806, "next_valleys": [{"band": "conduction", "at": "0.33 of the way from Γ to Z", "from_the_edge_when_undoped_eV": 0.179, "change_eV": 0.045}], "conduction_band_at_the_level_that_one_electron_for_each_dopant_would_reach": {"slope_over_the_undoped_band's": 1.0, "at_each_pair_of_k_points": [1.0, 1.0], "with_only_the_seven_nearest_put_down_to_the_array": 1.0, "with_the_array's_own_slowing": 0.99, "weight_kept_percent": 98, "on_the_dopant_percent": 2.0, "mostly_in_its_shell": "s", "on_the_replaced_atom_when_undoped_percent": 1.7}, "scattering_potential_for_electrons_eV_ang3": 17.0}, "r²SCAN, a meta-GGA": {"k_mesh": "6×6×6, shifted off Γ", "spin": "It was run without spin.", "outcome": "It gives no free carriers.", "undoped_gap_eV": 0.553, "gap_change_eV": -0.095, "conduction_edge": {"shift_eV": -0.048, "weight_kept_percent": 97, "on_the_dopant_percent": 5.0}, "valence_edge": {"shift_eV": 0.047, "weight_kept_percent": 97, "on_the_dopant_percent": 3.7}, "gap_between_the_cell's_filled_and_empty_bands_at_the_k_points_run_eV": 0.458, "next_valleys": [{"band": "conduction", "at": "0.33 of the way from Γ to Z", "from_the_edge_when_undoped_eV": 0.189, "change_eV": 0.042}], "conduction_band_at_the_level_that_one_electron_for_each_dopant_would_reach": {"slope_over_the_undoped_band's": 1.0, "at_each_pair_of_k_points": [1.0, 1.0], "with_only_the_seven_nearest_put_down_to_the_array": 1.0, "with_the_array's_own_slowing": 0.99, "weight_kept_percent": 98, "on_the_dopant_percent": 2.2, "mostly_in_its_shell": "s", "on_the_replaced_atom_when_undoped_percent": 1.7}, "scattering_potential_for_electrons_eV_ang3": 18.0}, "TASK, a meta-GGA made for band gaps": {"k_mesh": "6×6×6, shifted off Γ", "spin": "It was run without spin.", "outcome": "It gives no free carriers.", "undoped_gap_eV": 0.757, "gap_change_eV": -0.114, "conduction_edge": {"shift_eV": -0.063, "weight_kept_percent": 97, "on_the_dopant_percent": 5.2}, "valence_edge": {"shift_eV": 0.051, "weight_kept_percent": 97, "on_the_dopant_percent": 3.8}, "gap_between_the_cell's_filled_and_empty_bands_at_the_k_points_run_eV": 0.643, "next_valleys": [{"band": "conduction", "at": "0.33 of the way from Γ to Z", "from_the_edge_when_undoped_eV": 0.254, "change_eV": 0.051}], "conduction_band_at_the_level_that_one_electron_for_each_dopant_would_reach": {"slope_over_the_undoped_band's": 1.0, "at_each_pair_of_k_points": [1.0, 1.0], "with_only_the_seven_nearest_put_down_to_the_array": 1.0, "with_the_array's_own_slowing": 0.99, "weight_kept_percent": 98, "on_the_dopant_percent": 2.3, "mostly_in_its_shell": "s", "on_the_replaced_atom_when_undoped_percent": 1.6}, "scattering_potential_for_electrons_eV_ang3": 26.0}, "LAK, a meta-GGA made for gaps and bonding": {"k_mesh": "6×6×6, shifted off Γ", "spin": "It was run without spin.", "outcome": "It gives no free carriers.", "undoped_gap_eV": 0.929, "gap_change_eV": -0.11, "conduction_edge": {"shift_eV": -0.054, "weight_kept_percent": 96, "on_the_dopant_percent": 5.3}, "valence_edge": {"shift_eV": 0.056, "weight_kept_percent": 97, "on_the_dopant_percent": 4.2}, "gap_between_the_cell's_filled_and_empty_bands_at_the_k_points_run_eV": 0.819, "next_valleys": [{"band": "conduction", "at": "0.33 of the way from Γ to Z", "from_the_edge_when_undoped_eV": 0.156, "change_eV": 0.046}], "conduction_band_at_the_level_that_one_electron_for_each_dopant_would_reach": {"slope_over_the_undoped_band's": 1.0, "at_each_pair_of_k_points": [1.0, 1.0], "with_only_the_seven_nearest_put_down_to_the_array": 1.0, "with_the_array's_own_slowing": 0.99, "weight_kept_percent": 98, "on_the_dopant_percent": 2.2, "mostly_in_its_shell": "s", "on_the_replaced_atom_when_undoped_percent": 1.6}, "scattering_potential_for_electrons_eV_ang3": 22.0}, "agreement": "The methods agree on the number of free carriers. At the undoped lattice the gap narrows in HSE06, r²SCAN, TASK and LAK."}, "run_times": ["PBEsol relaxation of a doped cell in VASP, 6 runs (64 atoms): 190 to 417 s each on 8 vCPUs (AMD EPYC, Intel Xeon).", "r²SCAN relaxation of a doped cell in VASP (64 atoms): 279 s on 16 vCPUs (AMD EPYC).", "r²SCAN relaxation of a doped cell in VASP (64 atoms): 713 s on 32 vCPUs (AMD EPYC).", "r²SCAN stress of the doped cell in VASP (64 atoms): 953 s on 32 vCPUs (Intel Xeon).", "r²SCAN stress of the undoped cell in VASP (64 atoms): 1,461 s on 32 vCPUs (AMD EPYC).", "r²SCAN bands of the doped cell in VASP (64 atoms): 726 s on 32 vCPUs (AMD EPYC).", "r²SCAN bands of the undoped cell in VASP (64 atoms): 530 s on 32 vCPUs (Intel Xeon).", "TASK bands of the doped cell in VASP (64 atoms): 591 s on 32 vCPUs (AMD EPYC).", "TASK bands of the undoped cell in VASP (64 atoms): 717 s on 32 vCPUs (Intel Xeon).", "LAK bands of the doped cell in VASP (64 atoms): 668 s on 32 vCPUs (Intel Xeon).", "LAK bands of the undoped cell in VASP (64 atoms): 839 s on 32 vCPUs (Intel Xeon).", "HSE06 bands of the doped cell in VASP (64 atoms): 1,746 s on 32 vCPUs (AMD EPYC).", "HSE06 bands of the undoped cell in VASP (64 atoms): 1,950 s on 32 vCPUs (AMD EPYC)."]}